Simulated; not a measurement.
{"formula": "Ni7Ir3Si4", "space_group": "C2/m", "property": "Mössbauer parameters", "of": {"nucleus": "193Ir"}, "method": {"name": "r²SCAN", "program": "dft", "known_error": "These runs use's own PAW data, which differ from the ground state's."}, "notes": ["Spin–orbit coupling is left out, which can move the gradients at and beside Ir. In our tests it moved some heavy elements' by next to nothing, and Bi's in Bi₂Se₃ by over half."], "values": {"sites": {"Ir1": {"isomer_shift_mm_per_s": -0.98, "quadrupole_splitting_mm_per_s": -1.33, "Vzz_1e21_V_per_m2": -8.14, "asymmetry": 0.6, "Vzz_axis": "at 52° to its shortest bond (to Si)"}, "Ir2": {"isomer_shift_mm_per_s": -0.44, "quadrupole_splitting_mm_per_s": -0.63, "Vzz_1e21_V_per_m2": -4.0, "asymmetry": 0.4, "Vzz_axis": "along a"}}, "mean_isomer_shift_mm_per_s": -0.62}, "structure": {"cell": {"a": 12.358, "b": 3.848, "c": 9.206, "beta": 132.21}, "sites": [["Ni", "2a", 0, 0, 0], ["Ni", "4i", 0.1731, 0, 0.8925], ["Ni", "4i", 0.3488, 0, 0.513], ["Ni", "4i", 0.447, 0, 0.1187], ["Ir", "2c", 0, 0, 0.5], ["Ir", "4i", 0.3015, 0, 0.7547], ["Si", "4i", 0.0889, 0, 0.3145], ["Si", "4i", 0.3205, 0, 0.2396]], "relaxed_in": "r²SCAN", "starting_structure": "a calculated one from the Alexandria database"}, "ground_state": {"method": "r²SCAN", "program": "dft", "energy_above_hull_meV_per_atom": 101, "magnetic_order": "none"}, "notes_on_the_results": {"notes": ["The parameters are for atoms at rest. Velocities are for the γ ray of 73 keV. The splitting has the sign of eQVzz, for the ground level's tabulated quadrupole moment Q of +751 mb (Stone, IAEA, INDC(NDS)-0833, 2021). A site's number counts its element's sites in the structure's order.", "By Löwdin's projections in the DFT code, Ir1's d orbitals hold 8.12 electrons, and dxy + dx²−y² − (dxz + dyz)/2 − dz² is +0.16, with z along the axis of Vzz; Ir2's d orbitals hold 8.12 electrons, and dxy + dx²−y² − (dxz + dyz)/2 − dz² is +0.12, with z along the axis of Vzz. These counts move charge from anions to cations, so they compare only between sites with like neighbours, and to about 0.03 electron. A positive imbalance makes Vzz more positive, but uneven p orbitals, which aren't counted, often outweigh it.", "The isomer shift is against Ir metal, from the density at the nucleus by a straight line that is fitted to the measured shifts of 7 sites. So few sites make the known error itself unsure, and five of them are complex ions, which we calculated in salts of our own choice."]}, "run_times": {"this_property": ["r²SCAN single point with electric field gradients (14 atoms, 1,176 k-points): 27 s on 16 vCPUs (Intel Xeon).", "r²SCAN single point with electric field gradients on a coarser k-mesh as a check (14 atoms, 648 k-points): 56 s on 4 vCPUs (Intel Xeon).", "r²SCAN single point (14 atoms, 648 k-points): 83 s on 16 vCPUs (Intel Xeon).", "Together these used 33 vCPU-minutes."]}}